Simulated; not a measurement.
{"material": "amorphous Si₅₆Ge₂₄Al₂₀ oxide", "nominal_atomic_percent": {"Al": 6.9, "Ge": 8.28, "O": 65.52, "Si": 19.31}, "how_its_cells_were_made": "The learned potential PET-MAD-S 1.6 cooled 6 melts of about 100 atoms (starting temperature 3800 to 4400 K) at 84 to 97 K/ps, with its pressure corrected to DFT's, to 45% of their starting temperature, and then to 300 K in a few ps. VASP, in r²SCAN+rVV10 without spin, then relaxed each glass's atoms and volume at 0 K. Springs kept the hot anions from pairing. So fast a quench leaves more disorder than a real glass has, and the composition may really crystallise or unmix.", "cell": "Number 5 of 6. One cell's values scatter about the glass's.", "atoms_in_the_cell": {"Al": 6, "Ge": 8, "O": 63, "Si": 19}, "structure": {"method": "A learned potential's quench, last relaxed in r²SCAN+rVV10 by our DFT code.", "cubic_cell_side_angstrom": 11.177, "positions_angstrom": {"Al": [[4.06, 7.33, 1.39], [9.61, 5.08, 1.47], [6.77, 7.88, 0.94], [5.2, 10.1, 0.06], [9.86, 9.85, 8.9], [5.49, 0.09, 4.29]], "Ge": [[5.43, 2.22, 6.48], [2.6, 7.38, 9.86], [2.65, 6.74, 4.41], [9.55, 4.24, 9.44], [3.82, 9.33, 3.84], [11.15, 10.62, 6.69], [3.76, 4.39, 2.73], [6.52, 5.58, 2.94]], "O": [[9.07, 5.86, 9.13], [7.94, 7.65, 10.93], [10.11, 6.38, 0.47], [6.87, 10.41, 0.47], [3.41, 8.63, 2.36], [2.71, 5.37, 5.45], [5.59, 0.63, 5.91], [2.29, 3.66, 3.26], [7.89, 8.9, 5.09], [1.49, 6.25, 9.08], [7.45, 8.37, 2.47], [8.12, 7.76, 7.49], [5.18, 8.41, 0.36], [10.43, 9.06, 3.52], [0.02, 3.99, 9.07], [5.73, 6.47, 1.61], [4.23, 2.19, 10.53], [8.51, 2.23, 2.01], [11.01, 1.02, 6.05], [6.97, 2.99, 6.24], [2.15, 9.07, 9.73], [2.27, 4.11, 7.69], [5.72, 0.08, 9.72], [9.61, 3.27, 5.93], [3.23, 0.27, 8.96], [3.6, 10.63, 0.18], [2.87, 6.79, 0.27], [3.39, 6.14, 2.89], [8.6, 3.21, 8.39], [8.94, 1.28, 4.43], [0.19, 10.64, 8.38], [3.77, 11.04, 3.95], [1.01, 7.21, 4.14], [10.19, 1.35, 0.14], [0.18, 10.92, 1.93], [8.44, 10.69, 9.43], [0.79, 9.51, 5.61], [4.05, 3.13, 5.86], [4.09, 7.21, 8.93], [1.13, 2.13, 1.52], [3.44, 8.14, 5.08], [9.17, 3.8, 11.17], [5.11, 2.14, 8.18], [10.15, 8.35, 9.66], [7.65, 1.65, 10.75], [4.07, 4.05, 1.09], [4.7, 4.74, 9.85], [5.66, 9.41, 4.11], [6.46, 6.77, 4.27], [5.38, 4.3, 3.44], [8.81, 10.83, 2.42], [2.26, 3.95, 10.31], [1.24, 0.25, 10.74], [8.11, 5.18, 2.4], [9.93, 8.96, 0.93], [0.1, 2.5, 3.97], [6.51, 6.2, 8.76], [4.63, 5.24, 7.26], [8.1, 5.25, 6.79], [10.12, 7.64, 5.68], [9.49, 9.83, 6.99], [11.0, 4.34, 2.17], [6.6, 0.85, 3.24]], "Si": [[7.32, 0.11, 10.36], [8.17, 0.99, 3.04], [3.8, 3.73, 10.73], [10.21, 2.04, 5.07], [0.04, 8.35, 4.71], [8.31, 3.65, 6.82], [1.51, 4.62, 9.04], [8.87, 2.2, 0.45], [4.96, 5.86, 8.72], [7.93, 6.27, 8.05], [2.5, 10.59, 10.18], [10.11, 9.91, 2.19], [0.81, 3.2, 2.7], [0.44, 0.87, 0.8], [4.52, 1.18, 9.3], [6.91, 8.31, 3.95], [3.4, 4.45, 6.58], [8.87, 8.47, 6.27], [9.55, 7.78, 11.05]]}}, "density": {"method": "The volume that VASP's r²SCAN+rVV10 gave after the learned potential's quench.", "known_error": "It was 4% from the measured density (root mean square) in 45 oxide glasses and dense films.", "g_per_cm3": 2.72}, "thermal_conductivity": {"method": "Calculated by the harmonic theory of Allen and Feldman, in r²SCAN+rVV10 without spin, by our plane-wave PAW DFT code. That relaxed the cell's atoms again at its volume, to 0.003 eV/Å, and found its force constants by perturbation theory, at 500 eV and Γ. They were interpolated to 4×4×4 wavevectors, with the long-ranged forces of the Born charges. A mode's diffusivity sums its couplings to the others by the heat flux, and we gave that sum's delta function a Gaussian's standard deviation of 1.4 meV, which is four spacings of the lower half of the modes. The modes have Bose–Einstein statistics, and the structure is frozen at every temperature. Anharmonicity, the long free paths of sound waves, any electrons' heat and a film's interfaces are left out.", "known_error": "It usually reads low, and it failed its check on films. For about 55 bulk oxide glasses at room temperature, it gave a median 0.8 of the measured value, and 0.65 to 1.1 for eight in ten. About a quarter of those were measured as diffusivities, which we multiplied by our own heat capacities. For 19 oxide and nitride films the median was 0.8 too, but that range was 0.5 to 1.6, and it predicted the changes between one laboratory's films no better than assuming none. In–Zn and In–Ga–Zn oxides read 0.45 to 0.75, and no oxide of Hf or Zr could be checked. Other temperatures are nearly unchecked, and the cold values can be much lower still, as Si₃N₄'s was at 100 K.", "at_300_k_w_per_m_k": 0.743, "along_x_y_and_z_at_300_k_w_per_m_k": [0.757, 0.777, 0.694], "by_temperature_w_per_m_k": {"100 K": 0.409, "150 K": 0.546, "200 K": 0.634, "250 K": 0.696, "300 K": 0.743, "400 K": 0.807, "500 K": 0.847, "600 K": 0.874}}, "dielectric_response": {"method": "Perturbation theory in r²SCAN+rVV10 by our DFT code, on a shifted 2×2×2 mesh, with the ions' part from the harmonic modes at Γ. One soft mode can dominate that part in a cell.", "known_error": "These weren't themselves checked against measurements. In 356 oxide cells both constants were a median 2% above those of a method in VASP, whose static constant erred by about 25% against measured oxides. That one was 1.6 to 1.8 times too high for five of nine films with much La or Zr, and only 0.4 to 0.6 of the four highest measured constants, those of Nb₂O₅, SrTa₂O₆, LaLuO₃ and a bismuth borate.", "electronic_dielectric_constant": 2.34, "static_dielectric_constant": 4.67, "mean_born_charges_e": {"Al": 2.6, "Ge": 3.14, "O": -1.63, "Si": 3.26}}, "run_times": ["r²SCAN+rVV10 relaxation, perturbation theory with a field and Allen–Feldman sums in our DFT code (96 atoms): 537 s on 16 vCPUs (AMD EPYC)."]}